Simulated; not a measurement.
{"formula": "AgMnTe2", "space_group": "Ibam", "property": "relaxed structure and formation energy", "method": {"name": "r²SCAN+rVV10", "program": "dft", "known_error": "On layered crystals in our tests, it missed measured formation enthalpies by 0.08 eV per atom and volumes by 1.9% on average. Its competing phases and elements may have used any of our builds. Put on one zero, their energies agreed within 0.13 meV per atom in nine of ten, but about one magnetic run in fifty ended in another state."}, "notes": ["A learned potential took the relaxation's first steps, and DFT finished it. No distortion of lower symmetry was looked for, except any that an order of spins or orbitals brings, so the crystal may be unstable against one.", "The values with spin–orbit coupling rest on a further run, with no atom moved and the spins started along c. All the others leave it out.", "The hull is built from a list of measured and predicted phases of these elements, in the same method. Most of those were relaxed by a learned potential and then loosely by DFT, which in a few left the potential's cell as it was.", "In our tests the cohesive energies of 22 transition metals missed by 0.4 eV per atom on average, and a compound carries its elements' errors in proportion.", "The states at the Fermi level are averaged over about 0.1 eV.", "The formation energy is relative to fcc Ag, antiferromagnetic δ-Mn (lower in r²SCAN+rVV10 than its usual form) and trigonal Te.", "Our list of phases has no other structure of this formula, so none was compared.", "r²SCAN+rVV10 can give a metal moments that are too large, or that the real one lacks, and can choose the wrong order."], "values": {"formation_energy_eV_per_atom": -0.251, "energy_above_hull_meV_per_atom": 75, "cohesive_energy_eV_per_atom": 3.16, "band_gap_eV": 0.0, "states_at_fermi_level_per_eV_per_atom": 0.3, "unenhanced_sommerfeld_coefficient_mJ_per_K2_per_mol_of_atoms": 0.7, "density_g_per_cm3": 6.32, "volume_Å3_per_atom": 27.47, "magnetic_order": "ferromagnetic", "kind_of_order_is_decided_in_this_method": true, "net_moment_μB_per_formula_unit": 4.0, "formation_energy_with_spin_orbit_eV_per_atom": -0.248, "band_gap_with_spin_orbit_eV": 0.0, "states_at_fermi_level_with_spin_orbit_per_eV_per_atom": 0.3, "dimensions_of_bonding": 2, "is_polar": false, "nearest_neighbours_Å": {"Mn–Te": 2.68, "Ag–Te": 2.84}, "neighbours": {"Ag": "4 Te at 2.84 Å, 2 Mn at 3.00 Å and 2 Ag at 3.06 Å [AgTe₄ tetrahedron, angles 105 to 115°]", "Mn": "4 Te at 2.68 Å, 2 Ag at 3.00 Å and 2 Mn at 3.06 Å [MnTe₄ tetrahedron, angles 99 to 120°]", "Te": "2 Mn at 2.68 Å and 2 Ag at 2.84 Å"}, "lowest_mixture_of_other_formulas": [{"formula": "Ag2Te", "space_group": "P2_1/c", "share_of_atoms": 0.375, "formation_energy_eV_per_atom": -0.081, "structure_is_from": "the Materials Project"}, {"formula": "MnTe2", "space_group": "P-3m1", "share_of_atoms": 0.375, "formation_energy_eV_per_atom": -0.41, "structure_is_by_analogy": true}, {"formula": "MnTe", "space_group": "P4/nmm", "share_of_atoms": 0.25, "formation_energy_eV_per_atom": -0.568, "structure_is_from": "our own calculations"}], "energy_above_that_mixture_meV_per_atom": 75}, "structure": {"cell": {"a": 6.003, "b": 11.981, "c": 6.111}, "sites": [["Ag", "4a", 0, 0, 0.25], ["Mn", "4b", 0.5, 0, 0.25], ["Te", "8j", 0.2244, 0.355, 0]], "relaxed_in": "r²SCAN+rVV10", "before_relaxation": {"source": "a calculated one from the Alexandria database", "space_group": "Ibam", "cell": {"a": 6.008, "b": 12.478, "c": 6.155}, "sites": [["Ag", "4a", 0, 0, 0.25], ["Mn", "4b", 0.5, 0, 0.25], ["Te", "8j", 0.2166, 0.3603, 0]]}}, "notes_on_the_results": {"notes": ["Through its 4 Te, Ag shares edges with 2 Ag and 2 Mn, and corners with 4 Mn. Through its 4 Te, Mn shares edges with 2 Ag and 2 Mn, and corners with 4 Ag.", "The strongest bonds, judged by their lengths, form layers, and the shortest contact between those is Te–Te at 3.92 Å.", "The MnTe₂ in the mixture lies 5 meV per atom below a measured form, which is in space group Pa-3 (COD 1011352).", "The MnTe in the mixture lies 12 meV per atom below its usual form, which is in space group P6_3/mmc (COD 1537607).", "It has no gap, as the valence and conduction bands overlap, by at least 0.66 eV.", "With spin–orbit coupling it has no gap, as the valence and conduction bands, of both spins together, overlap by at least 0.56 eV. Without it there is none, as they overlap by at least 0.66 eV. The two overlaps come from different k-points, so a change in them needn't all be the coupling's."]}, "run_times": {"relaxation_and_ground_state": ["The learned potential PET-OMat, first guess at the structure, which DFT may not use (8 atoms): 8 s on 4 vCPUs (Intel Xeon).", "r²SCAN+rVV10 single point, 5 runs (8 atoms, spin-polarised): from 12 s (48 k-points) to 29 s (147 k-points, light settings) on 4 vCPUs, summing to 1.7 min.", "r²SCAN+rVV10 single point, 9 runs (spin-polarised, light settings): from 8 s (8 atoms, 6×6×6 k-mesh) to 40 s (16 atoms, 108 k-points) on 16 vCPUs, summing to 3.6 min.", "r²SCAN+rVV10 relaxation, 6 runs (spin-polarised): from 17 s (8 atoms, 432 k-points, 5 steps) to 55 s (16 atoms, 98 k-points, 7 steps) on 16 vCPUs, summing to 4.2 min.", "r²SCAN+rVV10 single point with band energies, 4 runs (8 atoms, 432 k-points, spin-polarised): from 15 s (bands at 17 k-points) to 31 s (bands at 185 k-points) on 16 vCPUs, summing to 83 s.", "r²SCAN+rVV10 single point with density of states (8 atoms, 5×5×5 k-mesh, 10×10×10 k-mesh for the density of states, spin-polarised): 18 s on 16 vCPUs (AMD EPYC).", "r²SCAN+rVV10+SOC single point with density of states (8 atoms, 5×5×5 k-mesh, 10×10×10 k-mesh for the density of states): 37 s on 16 vCPUs (AMD EPYC).", "r²SCAN+rVV10+SOC single point with band energies (8 atoms, 5×5×5 k-mesh, bands at 18 k-points): 18 s on 16 vCPUs (AMD EPYC).", "Together these used 2.9 vCPU-hours."]}}